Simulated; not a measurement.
{"subject": "A step of wet etching: the In–O bond of InCl₂(H₂O)–OIn(OH)₂(H₂O), attacked in water by HF, with 3 further water molecules", "context": "The cluster is a free molecule that stands for one site of In₂O₃, with no lattice to hold it. A metal starts with at most four neighbours here, fewer than it has in many solids, and so may react far more easily than its film. Its levels include its uptake of water, which is taken to be fast, so they aren't like for like with a nonmetal's. It can take up only the case's own few waters, which it shares with any second metal, so it may still have too few. The etchant is met in dilute HF. Clusters and etchants are crossed systematically, so this needn't be a workable etch, and one step's rate isn't a film's etch rate.", "cluster_smiles": "[OH][In]([OH])(<-[OH2])[O:2][In:1](<-[OH2])([Cl])[Cl]", "etchant_smiles": "[FH:3]", "numbered_atoms": "1 is the centre, 2 leaves it, and 3 or an atom like it attacks. Protons on N, O, S and halogens are free to move, so the names are of the starting forms.", "total_charge": 0, "method": {"search": "A learned potential (OrbMol-v2), with a correction for the solvent that we fitted to DFT, searched at random for the complexes, intermediates and saddles, with protons passing directly or by way of the other molecules. It kept only paths on which the named etchant breaks the named bond, though a water may bind the centre too, and which leave the cluster's other bonds whole. So an attack by another of the molecules, on another bond or on a capping group may be faster. It also left out structures with a further bridge to a metal, which can be much lower. Most of that search ran on a quicker network that we taught to copy the potential, which then refined the lowest. A second search tried more of the waters on each metal, and other ways of sharing them and their protons, at the minima and saddles of the likelier paths, and a third did so again at those that then seemed to decide the barrier. DFT converged those that seemed clearly lower, and ωB97M-V chose among them. B3LYP-D4 binds each of a metal's ligands about 10 kJ/mol more weakly than ωB97M-V. That, and its liking for H₃O⁺, were then allowed for in choosing those forms, the paths and the side wells. All structures are closed shells, so no path by way of radicals, or of the solid's own electrons and holes, was searched.", "structures_and_vibrations": "B3LYP-D4 in PySCF, in a C-PCM continuum of water with SMD's radii (but at least 2 Å for metals), then converged the lowest candidates, followed each saddle downhill to both its ends by relaxations in short steps, and gave the vibrations, by differences of its forces. Its basis is def2-SVP on H to F, and def2-TZVP on heavier atoms without the main groups' f functions, with diffuse functions on N, chalcogens and halogens. Every structure, vibration and energy here is from DFT or beyond. ", "energies": "Final energies are single points by PySCF, in the def2-TZVPD basis with density fitting, in SMD's continuum of water at 25 °C, with SMD18's radii for Br and I and at least 2 Å for each metal. Elements past Kr have def2's scalar-relativistic core potentials, and there is no other relativity, no spin–orbit coupling and no counterpoise correction. The second continuum is C-PCM, with 1.2 times the van der Waals radii (1.32 Å for H, and at least 2.4 Å for metals) and no surface tensions. The values in a vacuum are on the same structures. There most ions with two or more negative charges don't bind their last electrons, which only the basis holds in. CCSD(T) is a composite estimate of its basis limit in a vacuum, with ωB97M-V's solvation energy added: Hartree–Fock in quadruple zeta, MP2's correlation extrapolated from triple and quadruple zeta (both by PySCF), and Psi4's DLPNO-CCSD(T) less its local MP2 in triple zeta, with its normal cut-offs, but for a tight one on pairs and looser ones on triples. The bases are jun-cc-pV(n+d)Z for H, B to F and Al to Cl, cc-pwCVnZ for the d block, and aug-cc-pwCVnZ less its highest diffuse shell for the heavier p block, with core potentials from Cu on. The d block's outer cores and the heavier p block's d shells are correlated, and other cores are frozen. On 14 small reactions of ours, the local approximation was 0.014 eV (0.6% of their mean size) from canonical CCSD(T) on average, and at most 0.04 eV (3%), and bound every complex a little too weakly.", "charges_and_bond_orders": "Charges, Wiberg's bond orders (both in intrinsic atomic orbitals) and frontier levels are ωB97M-V's in SMD. Atoms are numbered by their lines in that point's own structure, and angles are in degrees.", "free_energies": "A free energy adds to each method's energy the zero-point and thermal terms of a rigid rotor and harmonic oscillator, with Grimme's free-rotor entropy for soft modes, at 1 mol/L. Each state is the lowest arrangement that was found for it, with no symmetry number or entropy of conformers, so values are for one bond. Changes of conformer and of hydrogen bonds, the moves of protons away from an intermediate's centre or within the reactants' and products' complexes, and a metal's uptake of water are all taken to be fast.", "barriers_and_rates": "The barrier is the largest rise in free energy along the path, from the separate reactants, their complex, or any intermediate that is reached before that rise's top. B3LYP-D4, with estimated thermal terms, judges which minima off the path are so reached. But where such a minimum seemed deep enough to raise the barrier, and its way in lay within about 30 kJ/mol of that top, ωB97M-V at 25 °C settles it for all methods. Every method's barrier is along the path that is lowest by ωB97M-V, which needn't be its own lowest. Rates are Eyring's, with no tunnelling or recrossing. The continuum is that of pure water at 25 °C at every temperature, which is a rough stand-in for a hot or concentrated bath, and its own entropy is counted in the energy. Bringing molecules together costs a gas's entropy here, so a barrier from the separate reactants probably grows too fast with temperature, by roughly 15 kJ/mol in 100 K, and these rates give no reliable activation energy."}, "known_errors": "These calculations missed their check against measurements, in every method. On 31 measured rates of molecules in water, ωB97M-V's barriers are 13 kJ/mol (17%) off on average, which is over a hundredfold in rate. It orders 49 of 53 clearly different pairs of molecules' rates rightly, but its differences are about as far off as the measured ones are large. Against 19 etch rates of Si, Ge and their compounds, each taken as one site's barrier, it's 27 kJ/mol (30%) off, and orders only 16 of 21 clear pairs rightly, so it doesn't predict selectivities. Its 22 activation energies are 30 kJ/mol (51%) too low on average. No molecule tested an oxidation, fluoride's attack on Si, or any bond of Si or Ge but Si–O, and nothing tested HfO₂, ZrO₂, a low-k film or any III–V compound but AlN. For metals, ωB97M-V's barriers are 15 kJ/mol (29%) too low on average for eight exchanges on dissolved Al and Ga. Against nine etch rates of metals' oxides they are 44 (54%) too low, and order only 8 of 14 clear pairs rightly. In our own tests, three new searches in place of the one, with an earlier and less thorough way of following them up, moved 102 barriers by 4 kJ/mol (6%) on average, 13 of them by over 10, and by at most 26. Converging and vibrating the structures again in a triple-zeta basis on every atom moved 21 smaller cases' barriers by 1.2 kJ/mol (1.4%) on average, and by at most 4. The forces leave out the grid's response. Adding it, on a finer grid, moved 34 structures' free energies by 0.3 kJ/mol on average (0.4% of a typical barrier), and by at most 3.", "separate_reactants": {"about": "The zero of every level is the cluster alone at 1 mol/L, and the etchant together with its waters at 1 mol/L, each in the continuum. The cluster's form has OH(In) and OH(In)(In) in place of the named form's O(In)(In) and OH₂(In), since none was found that is clearly lower by ωB97M-V. Its metal has taken up no more water there, so the other levels include any that it then binds.", "cluster": {"centre": "In6", "centre's_charge": 1.39, "centre's_neighbours": [{"atoms": "In6–O5", "group": "OH(In), which leaves", "length_ang": 2.118, "bond_order": 0.41, "charge": -0.9, "hydrogen_bonds_accepted": 0}, {"atoms": "In6–O7", "group": "OH", "length_ang": 2.068, "bond_order": 0.52, "charge": -0.9, "hydrogen_bonds_accepted": 1, "angle_from_the_leaving_atom": 98}, {"atoms": "In6–Cl8", "group": "Cl", "length_ang": 2.393, "bond_order": 0.75, "charge": -0.5, "hydrogen_bonds_accepted": 0, "angle_from_the_leaving_atom": 107}, {"atoms": "In6–Cl9", "group": "Cl", "length_ang": 2.396, "bond_order": 0.74, "charge": -0.5, "hydrogen_bonds_accepted": 0, "angle_from_the_leaving_atom": 109}], "highest_filled_eV": -10.834, "lowest_empty_eV": -0.277, "imaginary_modes_counted_as_real_per_cm": ["16i"]}, "etchant_with_its_waters": {"molecules": "HF + 3 H₂O", "highest_filled_eV": -11.694}}, "mechanism": "binding first: the metal takes a new group, beside its waters or in place of one, and the bond breaks afterwards", "lowest_path_found": [{"point": "the reactants' complex", "molecules": "In₂H₁₃O₈Cl₂⁺ + F⁻", "free_energy_at_25_C_kJ_per_mol": {"ωB97M-V": -60.2, "PBE0-D3(BJ)": -40.1, "r²SCAN-D4": -65.9, "LC-ωPBE-D3(BJ)": -48.6, "ωB97M-V in C-PCM": -81.2}, "energy_without_thermal_terms_by_ωB97M-V_kJ_per_mol": -140.4, "centre": "In6", "centre's_charge": 1.33, "centre's_neighbours": [{"atoms": "In6–O5", "group": "OH(In), which leaves", "length_ang": 2.165, "bond_order": 0.36, "charge": -0.9, "hydrogen_bonds_accepted": 0}, {"atoms": "In6–O7", "group": "OH₂", "length_ang": 2.283, "bond_order": 0.27, "charge": -0.75, "hydrogen_bonds_accepted": 0, "angle_from_the_leaving_atom": 84}, {"atoms": "In6–Cl8", "group": "Cl", "length_ang": 2.462, "bond_order": 0.66, "charge": -0.55, "hydrogen_bonds_accepted": 0, "angle_from_the_leaving_atom": 174}, {"atoms": "In6–Cl9", "group": "Cl", "length_ang": 2.477, "bond_order": 0.64, "charge": -0.57, "hydrogen_bonds_accepted": 0, "angle_from_the_leaving_atom": 89}, {"atoms": "In6–O11", "group": "OH₂", "length_ang": 2.289, "bond_order": 0.27, "charge": -0.76, "hydrogen_bonds_accepted": 0, "angle_from_the_leaving_atom": 85}, {"atoms": "In6–O12", "group": "OH₂", "length_ang": 2.282, "bond_order": 0.27, "charge": -0.74, "hydrogen_bonds_accepted": 0, "angle_from_the_leaving_atom": 85}]}, {"point": "saddle 1", "what": "Between the two ends of its descents, In6–F10 forms.", "unstable_mode_per_cm": "95i", "that_mode_mostly_changes": ["In6–F10"], "free_energy_at_25_C_kJ_per_mol": {"ωB97M-V": -39.8, "PBE0-D3(BJ)": -12.5, "r²SCAN-D4": -47.2, "LC-ωPBE-D3(BJ)": -22.7, "ωB97M-V in C-PCM": -65.6}, "energy_without_thermal_terms_by_ωB97M-V_kJ_per_mol": -125.2, "centre": "In6", "centre's_charge": 1.32, "centre's_neighbours": [{"atoms": "In6–O5", "group": "OH(In), which leaves", "length_ang": 2.161, "bond_order": 0.37, "charge": -0.89, "hydrogen_bonds_accepted": 0}, {"atoms": "In6–O7", "group": "OH", "length_ang": 2.133, "bond_order": 0.43, "charge": -0.9, "hydrogen_bonds_accepted": 2, "angle_from_the_leaving_atom": 85}, {"atoms": "In6–Cl8", "group": "Cl", "length_ang": 2.461, "bond_order": 0.66, "charge": -0.55, "hydrogen_bonds_accepted": 0, "angle_from_the_leaving_atom": 160}, {"atoms": "In6–Cl9", "group": "Cl", "length_ang": 2.456, "bond_order": 0.66, "charge": -0.56, "hydrogen_bonds_accepted": 0, "angle_from_the_leaving_atom": 97}, {"atoms": "In6–F10", "group": "F", "length_ang": 2.675, "bond_order": 0.12, "charge": -0.68, "hydrogen_bonds_accepted": 3, "angle_from_the_leaving_atom": 76}, {"atoms": "In6–O12", "group": "OH₂", "length_ang": 2.316, "bond_order": 0.25, "charge": -0.73, "hydrogen_bonds_accepted": 0, "angle_from_the_leaving_atom": 82}]}, {"point": "intermediate 1", "what": "an intermediate with the bond whole, and a new group other than water on the metal", "molecules": "In₂H₁₃O₈Cl₂F", "free_energy_at_25_C_kJ_per_mol": {"ωB97M-V": -80.5, "PBE0-D3(BJ)": -50.6, "r²SCAN-D4": -83.9, "LC-ωPBE-D3(BJ)": -64.8, "ωB97M-V in C-PCM": -111.6}, "energy_without_thermal_terms_by_ωB97M-V_kJ_per_mol": -145.8, "centre": "In6", "centre's_charge": 1.35, "centre's_neighbours": [{"atoms": "In6–O5", "group": "OH(In), which leaves", "length_ang": 2.161, "bond_order": 0.37, "charge": -0.91, "hydrogen_bonds_accepted": 0}, {"atoms": "In6–Cl8", "group": "Cl", "length_ang": 2.491, "bond_order": 0.62, "charge": -0.58, "hydrogen_bonds_accepted": 0, "angle_from_the_leaving_atom": 90}, {"atoms": "In6–Cl9", "group": "Cl", "length_ang": 2.474, "bond_order": 0.64, "charge": -0.57, "hydrogen_bonds_accepted": 0, "angle_from_the_leaving_atom": 168}, {"atoms": "In6–F10", "group": "F", "length_ang": 2.124, "bond_order": 0.35, "charge": -0.67, "hydrogen_bonds_accepted": 1, "angle_from_the_leaving_atom": 93}, {"atoms": "In6–O11", "group": "OH₂", "length_ang": 2.248, "bond_order": 0.29, "charge": -0.77, "hydrogen_bonds_accepted": 0, "angle_from_the_leaving_atom": 83}, {"atoms": "In6–O12", "group": "OH₂", "length_ang": 2.345, "bond_order": 0.22, "charge": -0.72, "hydrogen_bonds_accepted": 0, "angle_from_the_leaving_atom": 83}]}, {"point": "saddle 2", "what": "Between the two ends of its descents, In6–O5 breaks.", "unstable_mode_per_cm": "76i", "that_mode_mostly_changes": ["O5–In6"], "free_energy_at_25_C_kJ_per_mol": {"ωB97M-V": -43.8, "PBE0-D3(BJ)": -21.9, "r²SCAN-D4": -52.1, "LC-ωPBE-D3(BJ)": -31.6, "ωB97M-V in C-PCM": -71.7}, "energy_without_thermal_terms_by_ωB97M-V_kJ_per_mol": -108.5, "centre": "In6", "centre's_charge": 1.35, "centre's_neighbours": [{"atoms": "In6–O5", "group": "OH(In), which leaves", "length_ang": 3.071, "bond_order": 0.06, "charge": -0.9, "hydrogen_bonds_accepted": 1}, {"atoms": "In6–O7", "group": "OH", "length_ang": 2.098, "bond_order": 0.48, "charge": -0.91, "hydrogen_bonds_accepted": 1, "angle_from_the_leaving_atom": 85}, {"atoms": "In6–Cl8", "group": "Cl", "length_ang": 2.435, "bond_order": 0.69, "charge": -0.54, "hydrogen_bonds_accepted": 0, "angle_from_the_leaving_atom": 160}, {"atoms": "In6–Cl9", "group": "Cl", "length_ang": 2.481, "bond_order": 0.62, "charge": -0.58, "hydrogen_bonds_accepted": 0, "angle_from_the_leaving_atom": 80}, {"atoms": "In6–F10", "group": "F", "length_ang": 2.126, "bond_order": 0.34, "charge": -0.67, "hydrogen_bonds_accepted": 1, "angle_from_the_leaving_atom": 83}, {"atoms": "In6–O12", "group": "OH₂", "length_ang": 2.246, "bond_order": 0.29, "charge": -0.76, "hydrogen_bonds_accepted": 0, "angle_from_the_leaving_atom": 54}]}, {"point": "the products' complex", "molecules": "InH₆O₃Cl₂F + InH₇O₅", "free_energy_at_25_C_kJ_per_mol": {"ωB97M-V": -55.2, "PBE0-D3(BJ)": -35.1, "r²SCAN-D4": -61.1, "LC-ωPBE-D3(BJ)": -45.2, "ωB97M-V in C-PCM": -82.6}, "energy_without_thermal_terms_by_ωB97M-V_kJ_per_mol": -117.5, "centre": "In6", "centre's_charge": 1.36, "centre's_neighbours": [{"atoms": "In6–O5", "group": "OH(In), which leaves", "length_ang": 4.069, "bond_order": 0, "charge": -0.92, "hydrogen_bonds_accepted": 1}, {"atoms": "In6–Cl8", "group": "Cl", "length_ang": 2.469, "bond_order": 0.65, "charge": -0.56, "hydrogen_bonds_accepted": 0}, {"atoms": "In6–Cl9", "group": "Cl", "length_ang": 2.475, "bond_order": 0.64, "charge": -0.57, "hydrogen_bonds_accepted": 0}, {"atoms": "In6–F10", "group": "F", "length_ang": 2.106, "bond_order": 0.36, "charge": -0.66, "hydrogen_bonds_accepted": 1}, {"atoms": "In6–O11", "group": "OH₂", "length_ang": 2.227, "bond_order": 0.3, "charge": -0.76, "hydrogen_bonds_accepted": 0}, {"atoms": "In6–O12", "group": "OH₂", "length_ang": 2.229, "bond_order": 0.3, "charge": -0.76, "hydrogen_bonds_accepted": 0}, {"atoms": "In6–O13", "group": "OH₂", "length_ang": 2.329, "bond_order": 0.23, "charge": -0.72, "hydrogen_bonds_accepted": 0}], "imaginary_modes_counted_as_real_per_cm": ["11i"]}], "barrier": {"at_25_C_kJ_per_mol": {"ωB97M-V": 36.7, "PBE0-D3(BJ)": 28.7, "r²SCAN-D4": 31.8, "LC-ωPBE-D3(BJ)": 33.2, "ωB97M-V in C-PCM": 39.9}, "range_over_the_methods_kJ_per_mol": 11.2, "that_range_as_percent_of_ωB97M-V's_barrier": 30, "by_ωB97M-V_it_runs": "from intermediate 1 to saddle 2", "its_parts_by_ωB97M-V_kJ_per_mol": {"energy_in_a_vacuum": 45.5, "the_continuum": -8.2, "zero_point_energy": -2.7, "thermal_enthalpy": -2.9, "minus_T_times_entropy": 5.0}, "the_same_rise_by_the_structures'_B3LYP-D4_kJ_per_mol": 31.9}, "rates": [{"celsius": 25, "barrier_by_ωB97M-V_kJ_per_mol": 36.7, "log10_of_the_rate_per_second_with_1_mol_per_L_of_etchant": {"ωB97M-V": 6.4, "PBE0-D3(BJ)": 7.8, "r²SCAN-D4": 7.2, "LC-ωPBE-D3(BJ)": 7.0, "ωB97M-V in C-PCM": 5.8}}, {"celsius": 80, "barrier_by_ωB97M-V_kJ_per_mol": 37.8, "log10_of_the_rate_per_second_with_1_mol_per_L_of_etchant": {"ωB97M-V": 7.3, "PBE0-D3(BJ)": 8.5, "r²SCAN-D4": 8.0, "LC-ωPBE-D3(BJ)": 7.8, "ωB97M-V in C-PCM": 6.8}}], "net_reaction": {"about": "That bond's reaction with the neutral reagent, between separate molecules in the continuum with no explicit water, each at 1 mol/L but for water, which is pure. The form of [OH][In]([OH])(<-[OH2])[O][In](<-[OH2])([Cl])[Cl] that is used has OH(In) and OH(In)(In) in place of the named form's O(In)(In) and OH₂(In), since none was found that is clearly lower by ωB97M-V. Against eight measured equilibria, ωB97M-V's net reactions are 28 kJ/mol (109%) too favourable for the four in which HF replaces a borate's OH, and 6 (47%) off on average for the rest. Against the NBS tables (Wagman et al., J. Phys. Chem. Ref. Data 11, Suppl. 2, 1982), ωB97M-V in SMD hydrates a lone HF 14 kJ/mol (43%) too weakly, and a water 4 kJ/mol (16%) too strongly, which by itself makes the side with HF too high.", "smiles": "F + [OH][In]([OH])(<-[OH2])[O][In](<-[OH2])([Cl])[Cl] >> [OH2]->[In]([F])([Cl])[Cl] + [OH][In]([OH])([OH])<-[OH2]", "free_energy_at_25_C_kJ_per_mol": {"ωB97M-V": 5.3, "PBE0-D3(BJ)": 12.0, "r²SCAN-D4": 8.1, "LC-ωPBE-D3(BJ)": 8.1, "CCSD(T)": 8.6, "ωB97M-V in C-PCM": 13.4}, "energy_without_thermal_terms_by_ωB97M-V_kJ_per_mol": 27.3}, "other_saddles_or_held_points": {"about": "These are the structures' own B3LYP-D4 energies, with no thermal terms, above the reactants' complex. None is on the paths above.", "list": [{"between": ["the products' complex", "an intermediate with the bond whole, and a new group other than water on the metal"], "is_a_saddle": true, "energy_kJ_per_mol": 36.0, "changing_bonds_ang": ["O–In 3.17"]}, {"between": ["intermediate 1", "an intermediate with the bond whole, and a new group other than water on the metal"], "is_a_saddle": true, "energy_kJ_per_mol": 42.2, "changing_bonds_ang": ["O–H 1.08", "O–H 1.21", "O–H 1.22", "O–H 1.40"]}]}, "starts_in_the_search": 11931, "series": ["MCl₂(H₂O)–OM(OH)₂(H₂O), in which what changes is the element M", "InCl₂(H₂O)–OIn(OH)₂(H₂O) with each etchant"], "structures_ang": {"the separate cluster": ["O -0.999 3.155 0.331", "In 0.206 1.524 0.447", "O 2.016 1.496 1.379", "O 0.513 0.874 -1.607", "O -0.950 -0.185 0.965", "In -0.608 -2.135 0.211", "O -0.025 -1.596 -1.698", "Cl -2.702 -3.293 0.275", "Cl 1.088 -3.208 1.520", "H -0.567 3.906 0.769", "H 2.294 0.572 1.488", "H -0.043 1.347 -2.248", "H -1.247 -0.176 1.890", "H 0.311 -0.142 -1.712", "H 0.716 -2.138 -2.011"], "the reactants' complex": ["O 0.863 0.602 -1.639", "In 1.636 -0.535 -0.073", "O 0.515 -2.393 0.219", "O 3.426 -0.420 0.918", "O 0.277 0.374 1.313", "In -1.486 1.555 0.883", "O -2.580 -0.168 1.907", "Cl -3.543 2.731 0.214", "Cl -1.052 2.869 2.937", "F -1.943 -2.054 0.303", "O -1.689 0.217 -0.962", "O -0.102 2.748 -0.483", "O 2.804 -1.865 -1.580", "H -2.398 -0.998 1.363", "H 0.702 -3.087 -0.433", "H 1.341 0.492 -2.474", "H 3.311 0.118 1.716", "H -0.508 -2.280 0.259", "H -3.545 -0.071 1.943", "H 0.727 0.706 2.105", "H -1.799 -0.717 -0.635", "H -0.811 0.247 -1.429", "H 0.364 2.058 -1.051", "H -0.551 3.352 -1.095", "H 3.685 -1.512 -1.789", "H 2.359 -1.971 -2.437"], "saddle 1": ["O 2.414 0.740 0.543", "In 1.124 -1.073 0.087", "O 0.703 0.004 -1.891", "O 2.563 -2.365 -0.603", "O -0.312 0.119 1.131", "In -1.305 1.826 0.251", "O 0.618 2.288 -0.548", "Cl -2.576 3.201 -1.346", "Cl -1.507 3.135 2.319", "F -1.867 -0.186 -1.420", "O -0.735 -2.272 -0.447", "O -3.192 0.541 0.636", "O 1.414 -2.093 2.107", "H 3.250 0.746 0.050", "H -0.283 -0.084 -1.982", "H 1.862 1.506 0.180", "H 2.669 -2.242 -1.558", "H 0.800 0.968 -1.648", "H 0.682 3.201 -0.866", "H -0.949 -0.444 1.597", "H -1.322 -1.567 -0.862", "H -0.583 -2.944 -1.132", "H -4.036 1.011 0.532", "H -3.053 0.021 -0.196", "H 2.271 -2.544 2.197", "H 1.348 -1.494 2.870"], "intermediate 1": ["O 1.227 0.208 2.145", "In -0.761 -0.330 1.184", "O -0.919 1.698 0.680", "O -0.866 -2.234 1.996", "O 0.176 -0.829 -0.707", "In 1.836 0.168 -1.667", "O -2.915 -0.609 0.320", "Cl 2.956 -2.025 -2.044", "Cl 3.356 1.577 -3.019", "F 2.790 0.593 0.183", "O 0.550 1.988 -1.369", "O 0.516 -0.089 -3.587", "O -1.820 0.263 3.182", "H 1.574 -0.518 2.686", "H -1.837 1.933 0.480", "H 1.903 0.359 1.411", "H -0.460 -2.861 1.379", "H -3.014 -0.267 -0.584", "H -3.171 -1.545 0.270", "H 0.293 -1.789 -0.779", "H 1.066 2.803 -1.268", "H -0.062 1.916 -0.535", "H 0.989 -0.430 -4.365", "H -0.204 -0.722 -3.427", "H -1.679 -0.379 3.897", "H -1.523 1.117 3.537"], "saddle 2": ["O 2.905 0.246 1.034", "In 1.154 -0.822 -0.051", "O 1.107 0.821 -1.566", "O 2.484 -1.995 -1.106", "O -0.133 0.155 1.256", "In -2.423 1.637 -0.157", "O -0.922 2.338 -1.445", "Cl -4.691 2.292 -0.754", "Cl -1.908 3.265 1.644", "F -2.440 -0.100 -1.384", "O -0.684 -1.842 -0.860", "O -2.636 0.089 1.458", "O 1.260 -2.520 1.527", "H 3.696 0.336 0.476", "H 0.274 1.438 -1.523", "H 2.695 1.147 1.333", "H 2.744 -1.533 -1.918", "H 1.170 0.502 -2.480", "H -0.618 3.209 -1.145", "H 0.300 0.842 1.784", "H -1.401 -1.173 -1.104", "H -0.504 -2.359 -1.661", "H -3.009 -0.738 1.109", "H -1.623 -0.055 1.533", "H 1.080 -2.213 2.431", "H 2.122 -2.966 1.570"], "the products' complex": ["O -0.893 -1.113 3.434", "In -1.644 -1.020 1.230", "O -1.296 1.032 1.152", "O -3.406 -1.802 1.933", "O 0.054 -2.126 0.748", "In 1.479 0.594 -1.922", "O -2.269 -0.996 -0.954", "Cl 3.156 -0.900 -2.947", "Cl 1.138 2.160 -3.807", "F -0.187 -0.619 -2.353", "O 0.211 1.934 -0.673", "O 1.774 -0.391 0.057", "O 3.203 1.908 -1.069", "H 0.015 -0.788 3.551", "H -0.997 1.363 2.013", "H -1.432 -0.597 4.056", "H -4.022 -1.917 1.193", "H -1.466 -0.817 -1.536", "H -2.917 -0.303 -1.159", "H 1.092 -1.129 0.309", "H -0.394 1.539 0.073", "H -0.350 2.522 -1.202", "H 3.769 2.323 -1.742", "H 2.655 -0.784 0.151", "H -0.132 -2.715 0.001", "H 2.858 2.644 -0.535"]}, "run_times": ["search by a learned potential (OrbMol-v2) plus a model of solvation (26 atoms): 682 s on 32 vCPUs (Intel Xeon).", "convergence of saddles, with the descents to their ends, by B3LYP-D4 in C-PCM water, in PySCF, 6 runs (26 atoms): 704 to 1,470 s each on 16 vCPUs (AMD EPYC, Intel Xeon).", "relaxation of the lowest candidates by B3LYP-D4 in C-PCM water, in PySCF, 6 runs (26 atoms): 261 to 743 s each on 16 vCPUs (AMD EPYC).", "search by a learned potential (OrbMol-v2) plus a model of solvation, 7 runs (11 to 26 atoms): 80 to 1,811 s each on 16 vCPUs (AMD EPYC).", "vibrations by B3LYP-D4 in C-PCM water, in PySCF, 7 runs (26 atoms): 691 to 1,105 s each on 32 vCPUs (AMD EPYC).", "def2-TZVPD single points in PySCF, in four functionals in SMD water, and in ωB97M-V also in C-PCM and a vacuum, 12 runs (26 atoms): 608 to 1,212 s each on 8 vCPUs (AMD EPYC, Intel Xeon).", "relaxation of the lowest candidates by B3LYP-D4 in C-PCM water, in PySCF (15 atoms): 337 s on 8 vCPUs (AMD EPYC).", "vibrations by B3LYP-D4 in C-PCM water, in PySCF (15 atoms): 298 s on 16 vCPUs (AMD EPYC).", "relaxation of the lowest candidates by B3LYP-D4 in C-PCM water, in PySCF, 8 runs (2 to 11 atoms): 12 to 154 s each on 4 vCPUs (AMD EPYC, Intel Xeon).", "vibrations by B3LYP-D4 in C-PCM water, in PySCF, 5 runs (2 to 11 atoms): 7 to 196 s each on 4 vCPUs (AMD EPYC, Intel Xeon).", "def2-TZVPD single points in PySCF, in four functionals in SMD water, and in ωB97M-V also in C-PCM and a vacuum, 6 runs (2 to 15 atoms): 11 to 442 s each on 4 vCPUs (AMD EPYC, Intel Xeon).", "search by a learned potential (OrbMol-v2) plus a model of solvation, 3 runs (2 to 10 atoms): 11 to 211 s each on 4 vCPUs (AMD EPYC)."]}